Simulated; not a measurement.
{"property": "capture of carriers at a defect's level", "host": "monoclinic ZrO₂", "formula": "ZrO2", "space_group": "P2_1/c", "defect": "an interstitial C", "symbol": "C_i", "level": "(-1/-2)", "method": "Every value is calculated by DFT, and not measured, in our plane-wave PAW DFT code. Each is under its method's name: the screened hybrid HSE06; DD-r²SCAN, which is r²SCAN with a share of 1/ε∞ = 0.206 of unscreened exact exchange; the middle-range hybrid HISS; or plain r²SCAN, whose gap is too narrow. The cell has 144 sites, on r²SCAN's lattice, with one mean-value k-point and smooth cutoffs centred on 510 eV (HSE06 and HISS) and 540 eV (DD-r²SCAN and r²SCAN). Each charge's start came from a search of many sites, shapes and spins in r²SCAN and HSE06. HSE06 relaxed those starts. To find two states that a downhill path joins, one charge's structure is then given the other charge and relaxed. Each method relaxed both states at those spins, and followed each along the line through the minima, with closed shells kept unpolarised. Lower electronic states were searched for at both minima's structures, and not at the other points. The points take a looser SCF tolerance than the default, which moved a test's energy by under 0.2 meV. Where the carrier leaves its orbital on the defect, the difference of the two curves is extended as a straight line. Levels have Kumagai and Oba's correction (Phys. Rev. B 89, 195205), and count from that method's own band edges. The ions beyond the cell are added, as a second vibration that a point charge displaces, to the relaxation energies, Huang–Rhys factors, light, barriers and cross-sections. Cross-sections follow Alkauskas, Yan and Van de Walle (Phys. Rev. B 90, 075202), on each method's anharmonic curves. All take HSE06's electron–phonon coupling with the bands within 26 meV of the edge, uncorrected for the cell's charge, and a point charge's Sommerfeld factor at HSE06's harmonic mean mass. That analysis is by our own code. There is no spin–orbit coupling, dispersion term, vibrational entropy or narrowing of the gap by vibrations.", "lab_check": {"result": "This kind missed most of the marks that were set before it was compared with measurements. Only its levels passed. The figures are HSE06's, mostly for Si, Ge and GaN, and no gate oxide or silicon nitride was checked.", "levels": "Passed in HSE06 and DD-r²SCAN, and missed in the other two. 55 of 57 were found, and missed by 0.13 eV on average (10% of the gap), and by up to 0.67. DD-r²SCAN's missed by 0.13, HISS's by 0.18 and r²SCAN's by 0.28. Differences within a host missed by 0.14 eV, which is 90% of their mean size, though those over 0.2 eV had the right sign in 93% of pairs. The only three in oxides (Ga₂O₃ and ZnO) were all about 0.4 eV too shallow (34 to 71% of their depth). HSE06's gaps of GaN and AlN are 8% too narrow, and the other hybrids' 5 to 16% too wide. Oxides' gaps may be further off.", "relaxation_energies": "Missed. 20 were too large by 0.17 eV on average (53% of the measured mean), as an offset and not a factor, and the other hybrids' were larger still. In GaN about 0.07 eV of that comes from how the measured ones are defined. Changes within a host were good to 28%, and those over 0.1 eV had the right sign in 96% of pairs. Ten phonon energies were 37% too low, largely as they leave out the ions beyond the cell.", "light": "Missed. All 16 energies were too low, by 0.45 eV on average (17%; DD-r²SCAN's missed by 12% and HISS's by 11%) and by up to 1.3 in ZnO, though changes over 0.2 eV within a host all had the right sign. Ten widths in GaN were within 11% on average, but their order was unreliable.", "cross_sections": "Missed badly. 30 of 44 got a value. The 16 that release under three times their relaxation energy were off by a median factor of 10, and by up to 10⁵. The other 14 were off by a median factor of about 6,000, and by up to 10¹⁰ or more, nearly all too low, as were all 7 at attractive centres.", "barriers": "Missed. The cross-sections' own had a value for only 11, which missed by 0.02 eV on average, or as much as their size. Of the 16 classical barriers on the curves, 8 were under 0.1 eV, and the rest were 0.12 to 2.3 eV. So a high barrier or a small cross-section here doesn't show that the real capture is slow."}, "known_error": "A random sample, of 69 levels of 25 defects, was repeated in HSE06 in a cell about twice as large, at one k-point. In gaps over 2 eV the levels moved by 0.3% of the gap on average, the relaxation energies by 1.5% of their mean and the barriers by 5% of theirs. In narrower gaps those were 1.3%, 7% and 27%, the last mostly in a few cases. Cross-sections typically moved under twofold, but at worst by over 10⁵ (in Ge). By the later, fuller set of those repeats, about one in nine distances between the minima, and one in seven Huang–Rhys factors, moved by 10% or more. Searching 26 crossings in all coordinates changed their barriers by about 20% of their mean, and lowered 5 by over 0.1 eV. In a small cell, VASP's HSE06 repeated 172 sums of the two relaxation energies to 0.3% of their mean in the wider gaps, and to 0.5% in the narrower. In one more it ended in another electronic state, and was 55% higher. A barrier that rests on an extended curve is rough. Searching 47 defects again, with three times the random moves, found a state that was over 0.1 eV lower at 5 of their 154 stable charges (3%), all in oxides.", "definitions": "Q is the mass-weighted distance along the straight line from the higher charge's minimum (x = 0) to the lower's (x = 1). A charge's relaxation energy is its energy at the other's structure above its own minimum. Its phonon energy is from the cell's curvature along Q about that minimum, and its Huang–Rhys factor counts the phonons in its relaxation. A barrier on the curves is the least classical energy at which the two states meet, with the carrier at its band's edge. Tunnelling or a crossing off the line can make a real activation energy far lower, and a repulsive centre's field adds to it. Marcus's is (released − λ)²/4λ, for the mean relaxation energy λ, where the two are within twofold. A capture is inverted if it releases more than the final charge's relaxation energy. Light's energies are vertical ones, between the level and that band's edge. They're given where they lie in the gap and both charges keep the carrier on the defect, and don't show that it glows. A width is at half height, for a Gaussian. It takes one vibration along the line for all those in the cell, and so is narrower than they would give wherever soft and stiff ones both take part. A cross-section is for direct capture by many phonons alone, into one final structure, and is the coefficient over √(3kT/m), with the density-of-states mass. It leaves out capture through excited or hydrogen-like states, other vibrations, Auger capture and light, so a real one can be far larger. The carrier is taken to be in its band, though many oxides trap holes by themselves. A host's atom between the sites, with an empty site beside it, has sometimes just swung aside by about 1 Å, with its bonds whole. A small v is a vacancy.", "notes_with_values_in_HSE06_unless_they_name_another_method": ["In this host HSE06 traps a hole with no defect, about 0.18 eV from its band's edge. So a defect binds one only by as much as its level is deeper than that."], "band_gap_eV": {"HSE06": 5.29, "DD-r²SCAN": 6.01, "HISS": 6.14, "r²SCAN": 4.15}, "level_above_valence_band_eV": {"HSE06": 3.69, "DD-r²SCAN": 4.14, "HISS": 4.38, "r²SCAN": 2.97}, "distance_between_the_minima_u½Å": {"HSE06": 2.19, "DD-r²SCAN": 2.2, "HISS": 2.19, "r²SCAN": 2.17}, "longest_move_of_an_atom_Å": {"HSE06": 0.15, "DD-r²SCAN": 0.15, "HISS": 0.15, "r²SCAN": 0.15}, "part_of_each_relaxation_energy_from_ions_beyond_the_cell_eV": 0.27, "states": [{"charge": -1, "net_spin_μB": 1, "structure_in_HSE06": "One C lies 0.78 Å from a 3-fold site of O, with 1 O at 1.39 Å and 3 Zr at 2.19 to 2.47 Å.", "relaxation_energy_eV": {"HSE06": 1.18, "DD-r²SCAN": 1.21, "HISS": 1.26, "r²SCAN": 1.11}, "phonon_energy_meV": {"HSE06": 40, "DD-r²SCAN": 40, "HISS": 41, "r²SCAN": 38}, "Huang_Rhys_factor": {"HSE06": 26.0, "DD-r²SCAN": 27.0, "HISS": 27.0, "r²SCAN": 25.0}}, {"charge": -2, "net_spin_μB": 0, "structure_in_HSE06": "One C lies 0.78 Å from a 3-fold site of O, with 1 O at 1.50 Å and 3 Zr at 2.13 to 2.22 Å.", "relaxation_energy_eV": {"HSE06": 1.16, "DD-r²SCAN": 1.22, "HISS": 1.27, "r²SCAN": 1.09}, "phonon_energy_meV": {"HSE06": 42, "DD-r²SCAN": 43, "HISS": 45, "r²SCAN": 41}, "Huang_Rhys_factor": {"HSE06": 24.0, "DD-r²SCAN": 25.0, "HISS": 26.0, "r²SCAN": 23.0}}], "electron_capture": {"reaction": "C_i(-1) + e⁻ → C_i(-2)", "centre": "repulsive", "energy_released_eV": {"HSE06": 1.6, "DD-r²SCAN": 1.87, "HISS": 1.76, "r²SCAN": 1.18}, "barrier_on_the_curves_eV": {"HSE06": 0.05, "HISS": 0.05, "r²SCAN": 0.0}, "Marcus's_barrier_eV": {"HSE06": 0.04, "DD-r²SCAN": 0.09, "HISS": 0.05, "r²SCAN": 0.0}, "emitted_light_eV": {"HSE06": 0.44, "DD-r²SCAN": 0.65, "HISS": 0.49, "r²SCAN": 0.1}, "absorbed_light_that_frees_the_carrier_eV": {"HSE06": 2.78, "DD-r²SCAN": 3.08, "HISS": 3.02, "r²SCAN": 2.29}, "direct_multiphonon_cross_section_at_300_K_cm²": {"HSE06": 1.1e-17, "DD-r²SCAN": 3.2e-18, "HISS": 9.5e-18, "r²SCAN": 3.3e-17}, "its_range_among_the_hybrids_in_decades": 0.5, "in_HSE06": {"coupling_eV_per_u½Å": 0.012, "coupling_taken_at": "C_i(-2)", "Sommerfeld_factor_at_300_K": 0.012, "coefficient_at_300_K_cm³_per_s": 7.7e-11, "cross_section_cm²": {"150 K": 2.5e-18, "450 K": 2.4e-17}, "its_activation_energy_near_300_K_eV": 0.05}}, "hole_capture": {"reaction": "C_i(-2) + h⁺ → C_i(-1)", "centre": "attractive", "energy_released_eV": {"HSE06": 3.69, "DD-r²SCAN": 4.14, "HISS": 4.38, "r²SCAN": 2.97}, "barrier_on_the_curves_eV": {"DD-r²SCAN": "over 2.5", "HISS": "over 2.5"}, "Marcus's_barrier_eV": {"HSE06": 1.35, "DD-r²SCAN": 1.76, "HISS": 1.91, "r²SCAN": 0.8}, "emitted_light_eV": {"HSE06": 2.51, "DD-r²SCAN": 2.93, "HISS": 3.12, "r²SCAN": 1.86}, "its_width_at_0_K_eV": {"HSE06": 0.57, "DD-r²SCAN": 0.57, "HISS": 0.59, "r²SCAN": 0.55}, "absorbed_light_that_frees_the_carrier_eV": {"HSE06": 4.85, "DD-r²SCAN": 5.36, "HISS": 5.65, "r²SCAN": 4.06}, "doubts_on_the_cross_section": "In HSE06 the capture releases over three times its relaxation energy, where one vibration gives far too little, and other routes usually take over. An attractive centre often captures much faster through its hydrogen-like states.", "direct_multiphonon_cross_section_at_300_K_cm²": {"HSE06": "under 1e-24", "DD-r²SCAN": "under 1e-24", "HISS": "under 1e-24", "r²SCAN": 2.1e-20}, "in_HSE06": {"coupling_eV_per_u½Å": 0.052, "coupling_taken_at": "C_i(-1)", "Sommerfeld_factor_at_300_K": 26.0}}, "agreement_between_methods": {"the_level_lies": {"in the gap's upper half": "HSE06, DD-r²SCAN, HISS and r²SCAN"}, "the_lower_barrier_on_the_curves_is": {"the electron's": "HSE06, DD-r²SCAN, HISS and r²SCAN"}, "the_electron's_capture_is": {"inverted": "HSE06, DD-r²SCAN, HISS and r²SCAN"}, "the_hole's_capture_is": {"inverted": "HSE06, DD-r²SCAN, HISS and r²SCAN"}, "range_of_λ_among_the_hybrids_as_percent_of_its_mean": 8}, "atoms_in_HSE06": {"orbital_that_takes_the_carrier": "By Löwdin's projections at x = 0.5 and one k-point, which can make like atoms differ, it has 43% on C1 (mostly p), 19% on Zr3 (mostly d), 9% on O1 (mostly p) and 8% on Zr1 (mostly d), and 1% on the half of the atoms that is furthest from the defect.", "bonds_and_near_distances_that_change_most_Å_from_-1_to_-2": ["Zr3–C1 2.473 → 2.219", "Zr3–O1 2.339 → 2.157", "O8–Zr3 2.275 → 2.430", "Zr3–O7 2.132 → 2.261", "O6–Zr1 2.228 → 2.338", "O1–C1 1.394 → 1.504"], "columns": "atom | place at x = 0, in Å from the defect's middle | move to x = 1, in Å | moments at x = 0 and 1, in μB | Bader charges likewise", "nearest_atoms": ["C1 | 0.00 0.00 0.00 | 0.06 0.05 0.10 | 0.44 0.00 | -0.42 -0.87", "O1 | -0.66 -0.99 0.73 | 0.02 -0.06 0.13 | 0.15 0.00 | -1.24 -1.18", "Zr1 | -2.08 0.65 0.20 | 0.08 -0.04 -0.01 | 0.06 0.00 | 2.58 2.54", "Zr2 | 0.88 -2.04 -0.28 | -0.04 0.04 0.01 | 0.01 0.00 | 2.59 2.59", "Zr3 | 0.39 0.22 2.43 | -0.03 -0.01 -0.14 | 0.14 0.00 | 2.66 2.54", "O2 | 1.96 -0.93 1.48 | 0.10 -0.03 0.00 | 0.02 0.00 | -1.39 -1.39", "O3 | 0.12 -1.47 -2.23 | 0.02 -0.03 -0.04 | 0.03 0.00 | -1.33 -1.34", "O4 | -1.06 2.41 -0.44 | 0.02 -0.01 -0.01 | 0.00 0.00 | -1.33 -1.33", "O5 | 1.52 1.84 1.24 | 0.04 0.05 0.02 | 0.04 0.00 | -1.38 -1.38", "O6 | -3.68 1.81 1.23 | -0.03 0.00 0.00 | 0.00 0.00 | -1.39 -1.40", "O7 | 1.06 1.68 3.83 | 0.01 0.01 0.01 | 0.00 0.00 | -1.39 -1.40", "O8 | 1.53 -0.85 4.09 | 0.03 -0.03 0.01 | 0.01 0.00 | -1.39 -1.39"]}, "curves_in_HSE06": {"columns": "x | Q in u½Å | the cell's energy in eV above its own minimum, of C_i(-1) | of C_i(-2). Brackets mark a point that the curve leaves out, as one charge's electrons are changing their state there or before it, and a dash one that wasn't obtained.", "points": ["-1.69 | -3.70 | (2.496) | –", "-1.24 | -2.71 | 1.397 | (3.527)", "-0.39 | -0.86 | 0.140 | 1.649", "0.00 | 0.00 | 0.000 | 0.893", "0.25 | 0.55 | 0.057 | 0.517", "0.50 | 1.10 | 0.227 | 0.237", "0.75 | 1.64 | 0.511 | 0.061", "1.00 | 2.19 | 0.912 | 0.000", "1.38 | 3.03 | 1.754 | 0.155", "1.74 | 3.82 | 2.831 | 0.622", "2.09 | 4.59 | 4.169 | 1.426", "2.44 | 5.34 | (5.823) | 2.632"]}, "host_crystal": {"primitive_cell_Å": ["5.1534 0.0000 -0.0098", "0.0000 5.2249 0.0000", "-0.8617 0.0000 5.2606"], "supercell_matrix": [[-1, -2, -1], [1, -2, 1], [-2, 1, 1]], "nearest_image_Å": 12.5, "means_over_directions_in_r²SCAN": {"optical_permittivity": 4.86, "static_permittivity": 20.1, "mean_longitudinal_optical_phonon_meV": 87}, "masses_of_one_band_and_valley_in_HSE06": {"electron": {"density_of_states": 3.1, "harmonic_mean": 1.4}, "hole": {"density_of_states": 3.3, "harmonic_mean": 2.6}}}, "notes_on_the_results": {"notes_with_values_in_HSE06_unless_they_name_another_method": ["C_i(-1) is never the lowest charge (a negative U), by at least 0.35 eV: +2 and -2 are equal at 3.62 eV from the valence band's edge.", "This C_i(-2) lies 0.41 eV above the lowest that was found at that charge, and so is metastable. The level between the two charges' lowest states is at 3.28 eV from the valence band's edge."]}, "run_times": ["HSE06 relaxation and search for lower electronic states in our DFT code, 4 runs (145 atoms): 23 to 30 s each on one H100.", "HSE06 in our DFT code: both charges' relaxations, the points of both curves, and the searches for lower electronic states (145 atoms): 191 s on one H100.", "HSE06 relaxation of the perfect supercell, and band edges in the primitive cell, in our DFT code (144 atoms): 16 s on one H200.", "HSE06 electron–phonon couplings with the band edges in our DFT code (145 atoms): 132 s on one H100.", "DD-r²SCAN in our DFT code: both charges' relaxations, the points of both curves, and the searches for lower electronic states (145 atoms): 243 s on one H100.", "DD-r²SCAN relaxation of the perfect supercell, and band edges in the primitive cell, in our DFT code (144 atoms): 24 s on one H200.", "HISS in our DFT code: both charges' relaxations, the points of both curves, and the searches for lower electronic states (145 atoms): 247 s on one H100.", "HISS relaxation of the perfect supercell, and band edges in the primitive cell, in our DFT code (144 atoms): 33 s on one H200.", "r²SCAN in our DFT code: both charges' relaxations, the points of both curves, and the searches for lower electronic states (145 atoms): 511 s on 32 vCPUs (AMD EPYC).", "r²SCAN relaxation of the perfect supercell, and band edges in the primitive cell, in our DFT code (144 atoms): 12 s on 32 vCPUs (AMD EPYC)."]}